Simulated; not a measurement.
{"fragment": "AlH2(N(CH3)3)", "formula": "AlC3H11N", "face": "θ-CuAl₂(001)", "about": "Part of a network of reactions for the thermal atomic layer deposition of CuAl2 on itself. The slab was cut from the crystal at rev-vdW-DF2's lattice (a = 6.044, c = 4.870 Å), and is 7.1 Å thick, with its lowest 55% of atoms held and Al outermost. In rev-vdW-DF2 it had the lowest surface energy of 29 endings of 9 low-index faces that aren't polar, each in its smallest cell, at chemical potentials midway between those of the film's equilibria with its two neighbouring solids. In rev-vdW-DF2's tests of this slab with Cl, CO and an adatom, a finer k-mesh than the energies' moved an energy of adsorption by up to 0.07 eV (5.8%), a wider cell (where the site was the same) by 0.02 eV (1.8%), and more held layers by 0.10 eV (8.0%), where the percentages are of those energies' mean size. The film is taken to be this form of the crystal, though it may grow in another, or be amorphous.", "method": "Plane-wave PAW DFT. rev-vdW-DF2 made the structures and vibrations, from starts that learned potentials proposed, and r²SCAN+rVV10, optB88-vdW and RPBE are single points on those structures. optB88-vdW is close kin to rev-vdW-DF2, so their agreement shows little, and RPBE has no dispersion, so it binds large fragments too weakly. A star marks what is adsorbed. Each fragment is alone in its cell on a clean face, where a film that grows is crowded and rough. Energies are electronic, with no zero-point energy unless they say so. The slab is Al64Cu24, with its lowest 48 atoms held, in a cell of 1.46 nm² by 25 Å, with a dipole correction. Its k-mesh is 3×3 for structures and 3×3 for energies, which are extrapolated from a Gaussian smearing of 0.2 eV. Each energy had a search for lower electronic states. rev-vdW-DF2's also tested for a magnet, and the other methods have spin only where it found one. Free molecules and solids were relaxed in rev-vdW-DF2 too, in cells and meshes of their own, and each method has one cutoff for them and the slab. Atoms count as bonded within 1.22 times the sum of their covalent radii plus 0.1 Å, and hollows of different stacking aren't told apart. Wavenumbers are with the slab held still, so by the reduced mass the stretch of a bond to one of its atoms is too low, by up to about half where that atom is much the lighter.", "search": "The learned potential PET-MAD relaxed 112 starts, which were made by docking it at random sites. It then tried 96 changes to the lowest. Another learned potential relaxed 144 more starts. DFT relaxed 4 of the proposed structures.", "known_errors": ["Against 9 binding energies of H, O and small molecules on Ru, Rh and Ir, derived from measurements, the mean absolute error was 0.33 eV (29% of the mean size) in rev-vdW-DF2, 0.49 (43%) in r²SCAN+rVV10, 0.33 (29%) in optB88-vdW and 0.29 (25%) in RPBE. In rev-vdW-DF2, all of them were too strong. RPBE's error is mostly that of NH₃ and two alkanes, which it binds too weakly or not at all. In rev-vdW-DF2, 7 differences between them of over 0.2 eV (0.61 on average) were 25% off, and 100% had the right sign. So rev-vdW-DF2 missed our pass mark (0.2 eV and 25%, with differences under 50% off and 85% right in sign). Trends between faces are barely tested. No measured case had a halogen, a precursor or a large ligand, or was on Mo or a compound.", "In all 26 whole reactions that were checked against tabulated enthalpies (of metal halides, carbonyls and RuO₄), all four methods put the way from the gaseous precursor to the film too far uphill, by a mean 1.6 to 1.9 eV a molecule (47% to 57% of the mean size). Their spread doesn't show this error, and how it's shared among the steps is unknown.", "A random 75 early fragments were searched again, about three times as hard and from another seed. In rev-vdW-DF2 that found a state over 0.1 eV lower (3% of a mean formation energy) in 6 of them, by at most 0.8 eV. The larger ones among them had had about 50 to 65 starts on PET-MAD, where later ones have 112."], "first_starts_that_became_something_else_on_PET-MAD": {"AlH(N(CH3)3)* + H*": 8}, "formation_energy_eV": {"reaction": "Al(solid) + 3 CH4(g) + NH3(g) → AlH2(N(CH3)3)* + 2 H2(g)", "rev-vdW-DF2": 1.27, "r²SCAN+rVV10": 1.43, "optB88-vdW": 1.11, "RPBE": 2.61, "range": "1.50 eV, 93% of their mean size (0.32 eV without RPBE)", "signs": "agree"}, "in_rev-vdW-DF2": {"bonded": "Al to 4 Al and 1 Cu; H to 1 Al (×2)", "bonds_to_the_slab_Å": {"Al1–Cu(s)": [2.58], "Al1–Al(s)": [2.69, 2.7, 2.77, 2.77], "H15–Al(s)": [1.77], "H16–Al(s)": [1.76]}, "own_bonds_Å": {"Al1–N6": 2.12, "C2–N6": 1.48, "N6–C7": 1.48, "N6–C11": 1.48, "Al1–H15": 1.77, "Al1–H16": 1.8}, "bader_charge_e": -0.32, "bader_charges_e": {"Al1": 1.39, "C2": 0.29, "N6": -1.12, "C7": 0.28, "C11": 0.28}, "work_function_eV": {"clean": 4.06, "with_it": 2.98}, "d_band_centre_of_the_bonded_atoms_when_clean_eV": -3.8, "largest_move_of_a_slab_atom_Å": 0.26, "wavenumbers_cm-1": "40 44 52 111 152 165 236 246 257 286 289 315 411 413 471 537 642 792 985 986 1034 1059 1076 1078 1150 1206 1208 1231 1232 1309 1385 1388 1421 1426 1429 1432 1448 1451 1459 2918 2920 2925 3003 3005 3009 3032 3034 3043", "structure_Å": "Al1 0.00 0.00 1.59; C2 0.96 0.17 4.39; H3 1.65 -0.63 4.10; H4 1.39 1.13 4.12; H5 0.80 0.13 5.48; N6 -0.33 -0.02 3.68; C7 -0.93 -1.32 4.05; H8 -0.24 -2.13 3.78; H9 -1.12 -1.35 5.14; H10 -1.87 -1.45 3.50; C11 -1.26 1.08 4.03; H12 -2.20 0.94 3.47; H13 -1.46 1.08 5.11; H14 -0.82 2.04 3.73; H15 1.46 0.99 1.74; H16 1.07 -1.42 1.81; Cu(s) 0.09 -0.11 -0.99; Al(s) -1.99 -1.18 0.20; Al(s) -1.06 2.01 0.15; Al(s) 1.07 -2.14 0.20; Al(s) 2.18 0.91 0.13"}, "run_times": ["a search for a fragment's poses with the learned potential PET-MAD (104 atoms): 805 s on 16 vCPUs (AMD EPYC).", "relaxations with a learned potential, and not DFT (104 atoms): 28 s on one shared H100.", "rev-vdW-DF2 relaxation of a slab, 5 runs (88 to 104 atoms): 45 to 537 s each on 16 vCPUs (AMD EPYC).", "rev-vdW-DF2 single point on a slab, with a search for lower electronic states, 3 runs (88 to 104 atoms): 29 to 278 s each on 16 vCPUs (AMD EPYC).", "r²SCAN+rVV10 single point on a slab, with a search for lower electronic states, 2 runs (88 to 104 atoms): 112 to 174 s each on 16 vCPUs (AMD EPYC).", "optB88-vdW single point on a slab, with a search for lower electronic states, 2 runs (88 to 104 atoms): 32 to 78 s each on 16 vCPUs (AMD EPYC).", "RPBE single point on a slab, with a search for lower electronic states, 2 runs (88 to 104 atoms): 34 to 47 s each on 16 vCPUs (AMD EPYC).", "rev-vdW-DF2 force constants of an adsorbate by finite differences in the DFT code, 3 runs (104 atoms): 649 to 1,067 s each on 16 vCPUs (AMD EPYC)."]}